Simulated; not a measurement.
{"formula": "C", "space_group": "Fd-3m", "property": "the elastic constants, and the bulk, shear and Young's moduli", "method": {"name": "small strains, starting from the crystal as relaxed in r²SCAN", "program": "VASP 6.6.1", "run_in": "r²SCAN", "as_run": ["VASP strained the relaxed crystal, in r²SCAN."], "in_general": "The cell is strained slightly along each independent direction, its atoms are relaxed, and the elastic constants are read from the stresses, in the ground state's own method and magnetic order. The moduli are Hill's means for a dense polycrystal at 0 K. They say how a perfect crystal gives at first, and nothing of when it yields or breaks. Our DFT code, VASP or ABINIT gives the forces and stresses, and our own scripts fit the constants to them. Outside our DFT code they also relax the atoms, and they correct VASP's stress for its cutoff."}, "notes": ["VASP strained the relaxed crystal, in r²SCAN."], "structure": {"origin_choice": 2, "cell": {"a": 3.559}, "sites": [["C", "8a", 0.125, 0.125, 0.125]], "relaxed_in": "r²SCAN", "starting_structure": "a measured one from the Crystallography Open Database"}, "values": {"bulk_modulus_in_GPa": 453, "shear_modulus_in_GPa": 551, "Young's_modulus_in_GPa": 1176}, "notes_on_the_results": {"notes": ["Elastic constants in GPa (atoms relaxed under strains of about 1%): C₁₁ = 1116, C₁₂ = 121, C₄₄ = 590.", "A polycrystal, by Hill's mean: bulk modulus 453 GPa, shear modulus 551 GPa, Young's modulus 1176 GPa, Poisson's ratio 0.07."]}, "run_times": {"this_calculation": ["The learned potential PET-OMat, finite-difference Hessian to precondition DFT's relaxation, 2 runs (2 atoms): 10 s each on 4 vCPUs (AMD EPYC).", "VASP, r²SCAN relaxation in a fixed cell for the elastic constants, 2 runs (2 atoms, 12×12×12 k-mesh): 27 s (2 steps) and 39 s (3 steps) on 4 vCPUs (AMD EPYC).", "Together these used 5.7 vCPU-minutes."]}}